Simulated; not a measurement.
{"material": "amorphous SiO₂/largely crystalline HfO₂ with an oxide layer of 50% B and 50% Pa, at 3.6×10¹⁴ cations/cm²", "family": "thinner and thicker dipole layers between amorphous silica and largely crystalline hafnia", "design": {"dopant": "Pa", "codopant": "B", "share": 50, "cations": 4}, "added_cations_1e14_per_cm2": {"B": 1.81, "Pa": 1.81}, "method": "Learned potentials made this structure. NEP89 quenched the two films, and PET-MAD relaxed them, and then, with every mass set to 25 u, melted the middle of the stack at 5000 K, held it at 3200 K for 4.5 ps, cooled it to 1400 K in 9 ps and then to 100 K, and relaxed it. r²SCAN at 500 eV (PAW, Γ point, dipole correction) then relaxed it for up to 12 steps, towards 0.12 eV/Å. Atoms tagged 0 stayed where the potentials put them, and those tagged 2 moved as one body. The undoped stacks' and crystalline oxides' values were calculated beforehand in the DFT code, with the same PAW files. A threshold shift is the vacuum step of a blank, which is the same stack with a layer of HfO₂, less this stack's. The blank's layer has as many cations as this one. What HSE06 adds to the blank is taken from a blank with eight. No cell was tested for whether bonds still join the silica to the hafnia.", "check_against_measurements": "At this dose the method failed its check. With La, Al and Y, mean shifts from the blank were 0.165 V off, where predicting no shift gives 0.166, though the three came out in the measured order. From the stack with no layer, which wasn't the check's zero, they were 0.05 V off. The measured values were interpolated or scaled from other doses, and the other elements and quantities are unchecked at this one. No measured shift was compared for B. No measured shift was compared for Pa.", "limits": "There is no silicon channel, gate metal or fixed charge, and the layer was put at the interface by hand. The potentials have no explicit long-range electrostatics. PET-MAD's energies favour large dipoles more than r²SCAN's do, so it probably exaggerates differences between layers. The slab's free faces can set its gap. The melt's height is fixed by an assumed volume for each oxide, which the added thickness mostly repeats.", "note": "This is one small glass. Its step scatters from glass to glass by 0.6 to 1.2 V, depending on the layer, so only the mean of many is a prediction. A state's shares are as the DFT code divides it among the atoms, and another division would give other shares.", "zero_of_the_shifts": "The blank only adds HfO₂ to HfO₂, which should shift nothing, yet its vacuum step lies 0.21 ± 0.05 V from that of the stack with no layer, for an unknown cause. So the zero of these shifts is unsure by about that much, and those from the blank were mostly more negative than the measured ones.", "threshold_shift_of_all_cells_V": {"mean": -0.231, "standard_error": 0.065, "cells": 126, "mean_from_the_stack_with_no_layer": -0.014}, "r2SCAN": {"vacuum_step_hafnia_less_silica_eV": -1.415, "slab_gap_eV": 2.7, "highest_filled_state_shares": {"Si": 0.0, "O": 0.93, "Hf": 0.05, "B": 0.01, "Pa": 0.01}, "lowest_empty_state_shares": {"Si": 0.0, "O": 0.11, "Hf": 0.01, "B": 0.0, "Pa": 0.87}, "threshold_shift_V": 0.08, "largest_force_left_eV_per_angstrom": 0.115, "dopants": {"B": {"effective_coordination_number": 2.97, "oxygen_bond_angstrom": 1.377, "share_of_its_oxygens_on_Si": 0.17, "share_of_its_oxygens_on_Hf": 0.67}, "Pa": {"effective_coordination_number": 5.56, "oxygen_bond_angstrom": 2.175, "share_of_its_oxygens_on_Si": 0.54, "share_of_its_oxygens_on_Hf": 0.38}}, "Si_O_Si_bridges": 42, "oxygens_on_one_Si": 12, "O_O_bonds": 0}, "structure_from_the_learned_potentials": {"cell_angstrom": [10.5, 10.5, 28.0], "elements": "Si O O Si Si O O O O Si O O O Si O Si O Si O O O O Si O Si Si Si Si O O Si O O O Si Si Si Si O O O O Si O O O Si O O O O O O O O Si O O O O O O O O O Si O Si O Si O Si O O O Hf O O Hf O Hf Hf Hf O O Hf Hf O Hf O O O Hf O Hf O O O O O Hf Hf O O Hf O Hf O O O O O O Hf Hf O O Hf O O O O O Hf O Hf O O O Hf O Hf O O O Hf Hf O O Hf O O O O B B O O Pa O Pa O O O O O", "tags": "011110101110101011011100011100110011010010000101001111111101111000100001212211212121211222211211112122212211112111122122121122222212211212112121111111111111", "positions_angstrom": [[6.169, 8.598, 8.498], [0.716, 10.478, 11.508], [9.544, 3.02, 9.913], [9.825, 9.963, 10.902], [7.263, 5.819, 11.659], [3.147, 6.063, 6.739], [4.708, 9.342, 12.685], [7.966, 6.501, 5.995], [4.884, 7.984, 9.416], [8.729, 9.651, 13.74], [9.562, 4.833, 14.905], [3.481, 0.656, 8.158], [5.726, 5.95, 12.226], [1.668, 5.991, 7.429], [3.502, 6.372, 10.808], [1.436, 3.488, 6.13], [10.084, 9.178, 14.529], [0.565, 2.21, 15.792], [7.749, 8.847, 8.689], [6.023, 4.956, 15.233], [4.965, 1.446, 10.156], [1.427, 7.241, 15.081], [9.06, 3.06, 6.475], [9.16, 4.525, 7.12], [2.323, 1.757, 8.346], [8.868, 3.36, 11.347], [4.142, 5.49, 11.97], [9.68, 5.315, 13.383], [2.502, 4.258, 5.116], [5.231, 5.897, 5.339], [8.668, 7.719, 9.473], [7.565, 4.322, 11.096], [0.892, 1.212, 8.868], [1.892, 6.64, 8.908], [3.267, 7.485, 9.673], [8.447, 2.027, 13.944], [6.396, 6.218, 6.482], [0.037, 7.998, 15.583], [6.425, 4.864, 7.42], [9.197, 1.808, 7.509], [8.205, 6.023, 13.006], [5.918, 7.503, 7.338], [6.14, 3.351, 6.843], [2.119, 2.193, 6.794], [5.834, 2.175, 7.912], [2.893, 2.848, 9.424], [3.899, 4.96, 5.766], [2.64, 8.902, 10.097], [10.445, 3.09, 5.535], [4.702, 3.563, 6.094], [9.021, 6.224, 18.665], [3.041, 1.656, 11.842], [9.913, 4.178, 12.256], [8.516, 2.098, 12.305], [0.429, 6.266, 13.023], [3.823, 2.528, 10.743], [4.244, 3.945, 11.438], [9.184, 0.497, 9.826], [7.493, 2.953, 5.96], [3.155, 5.83, 13.27], [7.693, 6.912, 10.528], [9.875, 8.488, 10.195], [9.896, 2.185, 14.682], [9.209, 6.753, 8.326], [0.376, 6.528, 6.508], [5.028, 0.92, 8.577], [7.384, 3.154, 14.4], [9.854, 1.72, 8.991], [5.696, 10.062, 8.077], [9.309, 6.097, 6.878], [1.32, 4.409, 7.489], [1.851, 6.836, 13.54], [7.348, 10.144, 21.066], [7.576, 8.525, 13.927], [2.094, 2.408, 22.831], [5.598, 3.78, 21.356], [3.544, 10.484, 14.344], [1.942, 8.788, 19.256], [3.85, 6.364, 22.459], [0.529, 8.6, 17.047], [2.098, 3.778, 21.358], [3.938, 7.39, 18.774], [9.097, 9.03, 21.359], [5.605, 8.805, 19.216], [5.601, 5.218, 22.882], [7.446, 2.28, 18.785], [0.249, 7.359, 18.779], [7.347, 7.618, 20.874], [0.35, 6.365, 22.459], [0.345, 7.617, 20.874], [9.098, 7.66, 22.832], [0.63, 0.915, 16.81], [5.397, 10.053, 17.256], [5.6, 10.468, 22.882], [3.971, 1.778, 15.292], [5.702, 1.053, 18.635], [9.173, 7.134, 15.844], [0.522, 5.843, 17.258], [2.095, 7.658, 22.834], [8.076, 0.504, 14.314], [2.097, 9.029, 21.36], [7.35, 6.365, 22.458], [3.843, 7.617, 20.875], [7.465, 3.655, 17.303], [0.348, 1.116, 22.456], [0.348, 10.143, 21.068], [0.129, 2.072, 18.749], [3.912, 5.961, 17.18], [3.7, 8.848, 17.379], [9.179, 3.493, 19.279], [0.344, 2.367, 20.872], [2.175, 3.554, 19.109], [3.517, 0.814, 17.157], [9.15, 5.079, 16.889], [7.399, 7.576, 18.718], [9.098, 10.468, 22.882], [3.842, 2.367, 20.873], [5.646, 4.765, 17.508], [0.35, 4.894, 21.069], [2.099, 10.467, 22.883], [1.951, 1.005, 19.073], [5.595, 2.41, 22.828], [2.175, 6.282, 19.03], [2.238, 4.881, 17.597], [2.101, 5.217, 22.884], [3.848, 1.116, 22.457], [9.095, 2.41, 22.828], [3.848, 4.893, 21.069], [5.596, 7.659, 22.83], [9.098, 3.781, 21.356], [7.199, 6.155, 17.009], [7.349, 1.116, 22.455], [3.847, 10.143, 21.069], [8.96, 1.052, 18.556], [3.98, 3.382, 17.091], [5.598, 9.031, 21.358], [3.829, 2.134, 18.749], [7.344, 2.369, 20.872], [5.522, 3.543, 19.198], [1.986, 10.036, 17.669], [9.099, 5.218, 22.882], [9.112, 8.655, 19.244], [7.349, 4.896, 21.066], [5.687, 6.264, 18.931], [6.137, 3.719, 14.594], [4.488, 9.473, 14.025], [8.841, 9.755, 12.156], [5.678, 0.876, 15.862], [2.752, 10.018, 11.935], [0.19, 3.338, 16.999], [6.741, 7.239, 15.196], [5.014, 8.614, 14.97], [5.002, 3.081, 14.237], [2.126, 8.226, 12.807], [6.903, 8.663, 16.953], [2.021, 2.504, 15.208]]}, "structure_after_r2SCAN": {"cell_angstrom": [10.5, 10.5, 28.0], "elements": "Si O O Si Si O O O O Si O O O Si O Si O Si O O O O Si O Si Si Si Si O O Si O O O Si Si Si Si O O O O Si O O O Si O O O O O O O O Si O O O O O O O O O Si O Si O Si O Si O O O Hf O O Hf O Hf Hf Hf O O Hf Hf O Hf O O O Hf O Hf O O O O O Hf Hf O O Hf O Hf O O O O O O Hf Hf O O Hf O O O O O Hf O Hf O O O Hf O Hf O O O Hf Hf O O Hf O O O O B B O O Pa O Pa O O O O O", "tags": "011110101110101011011100011100110011010010000101001111111101111000100001212211212121211222211211112122212211112111122122121122222212211212112121111111111111", "positions_angstrom": [[6.169, 8.598, 8.498], [0.736, 10.452, 11.466], [9.551, 3.016, 9.911], [9.854, 9.938, 10.835], [7.251, 5.77, 11.629], [3.147, 6.063, 6.739], [4.603, 8.947, 12.62], [7.966, 6.501, 5.995], [4.905, 7.948, 9.415], [8.685, 9.555, 13.613], [9.346, 4.678, 15.011], [3.481, 0.656, 8.158], [5.714, 5.895, 12.182], [1.668, 5.991, 7.429], [3.522, 6.292, 10.744], [1.436, 3.488, 6.13], [10.096, 9.171, 14.365], [0.538, 1.934, 15.592], [7.749, 8.847, 8.689], [5.95, 4.776, 15.089], [4.991, 1.425, 10.152], [1.421, 7.225, 14.972], [9.06, 3.06, 6.475], [9.16, 4.525, 7.12], [2.323, 1.757, 8.346], [8.803, 3.271, 11.322], [4.133, 5.427, 11.929], [9.575, 5.12, 13.496], [2.502, 4.258, 5.116], [5.231, 5.897, 5.339], [8.67, 7.716, 9.468], [7.547, 4.284, 11.05], [0.892, 1.212, 8.868], [1.892, 6.64, 8.908], [3.29, 7.448, 9.651], [8.376, 1.875, 13.797], [6.396, 6.218, 6.482], [0.0, 7.956, 15.395], [6.425, 4.864, 7.42], [9.197, 1.808, 7.509], [8.14, 5.892, 13.038], [5.918, 7.503, 7.338], [6.14, 3.351, 6.843], [2.119, 2.193, 6.794], [5.834, 2.175, 7.912], [2.891, 2.81, 9.461], [3.899, 4.96, 5.766], [2.687, 8.875, 10.087], [10.445, 3.09, 5.535], [4.702, 3.563, 6.094], [8.95, 5.948, 18.616], [3.109, 1.519, 11.862], [9.789, 3.984, 12.372], [8.399, 1.941, 12.157], [0.352, 6.026, 13.109], [3.829, 2.455, 10.767], [4.233, 3.876, 11.448], [9.191, 0.477, 9.788], [7.493, 2.953, 5.96], [3.108, 5.753, 13.206], [7.739, 6.897, 10.564], [9.919, 8.469, 10.133], [9.841, 2.019, 14.516], [9.209, 6.753, 8.326], [0.376, 6.528, 6.508], [5.028, 0.92, 8.577], [7.343, 3.022, 14.239], [9.854, 1.72, 8.991], [5.696, 10.062, 8.077], [9.309, 6.097, 6.878], [1.32, 4.409, 7.489], [1.774, 6.716, 13.442], [7.257, 9.89, 20.846], [7.571, 8.395, 13.76], [2.003, 2.154, 22.612], [5.507, 3.525, 21.137], [3.553, 10.219, 14.24], [1.88, 8.51, 19.05], [3.759, 6.109, 22.24], [0.411, 8.43, 16.908], [2.007, 3.524, 21.139], [3.834, 7.102, 18.567], [9.006, 8.776, 21.139], [5.505, 8.522, 18.978], [5.51, 4.964, 22.663], [7.292, 1.898, 18.576], [0.166, 7.12, 18.582], [7.255, 7.364, 20.655], [0.259, 6.111, 22.24], [0.254, 7.363, 20.655], [9.007, 7.405, 22.612], [0.559, 0.647, 16.617], [5.318, 9.686, 16.954], [5.509, 10.214, 22.662], [3.968, 1.58, 15.151], [5.622, 0.726, 18.428], [9.107, 7.151, 15.538], [0.386, 5.6, 17.117], [2.004, 7.404, 22.614], [7.989, 0.371, 14.22], [2.006, 8.775, 21.141], [7.259, 6.11, 22.239], [3.752, 7.363, 20.656], [7.304, 3.28, 17.115], [0.257, 0.861, 22.237], [0.257, 9.888, 20.849], [0.096, 1.772, 18.549], [3.78, 5.646, 17.015], [3.592, 8.527, 17.15], [9.152, 3.305, 18.939], [0.253, 2.112, 20.653], [2.091, 3.267, 18.913], [3.471, 0.514, 16.966], [9.05, 4.579, 17.084], [7.318, 7.296, 18.544], [9.007, 10.214, 22.663], [3.75, 2.112, 20.653], [5.55, 4.508, 17.294], [0.259, 4.64, 20.85], [2.008, 10.213, 22.663], [1.895, 0.718, 18.892], [5.504, 2.155, 22.608], [2.07, 6.002, 18.867], [2.094, 4.617, 17.436], [2.01, 4.962, 22.664], [3.757, 0.861, 22.238], [9.004, 2.155, 22.608], [3.757, 4.639, 20.849], [5.505, 7.405, 22.611], [9.007, 3.526, 21.137], [7.246, 5.841, 16.885], [7.258, 0.862, 22.236], [3.756, 9.888, 20.849], [8.904, 0.787, 18.436], [3.933, 3.067, 16.872], [5.506, 8.776, 21.138], [3.779, 1.839, 18.543], [7.252, 2.115, 20.652], [5.429, 3.256, 18.989], [1.94, 9.77, 17.478], [9.008, 4.964, 22.663], [9.018, 8.397, 19.033], [7.258, 4.641, 20.847], [5.59, 5.98, 18.718], [6.089, 3.55, 14.439], [4.508, 9.198, 13.952], [8.826, 9.713, 12.045], [5.659, 0.682, 15.738], [2.721, 9.889, 11.946], [0.242, 3.065, 16.82], [6.976, 6.984, 15.049], [5.146, 8.508, 14.954], [4.976, 2.882, 14.076], [1.921, 8.066, 12.609], [6.918, 8.373, 16.8], [1.982, 2.17, 14.975]]}, "run_times": ["melt and quench of 2 cells with the learned potential PET-MAD, 64 runs (156 atoms): 2,902 to 4,770 s each on 4 vCPUs (AMD EPYC).", "r²SCAN relaxation, 127 runs (156 atoms): 248 to 3,036 s each on 16 vCPUs (AMD EPYC, Intel Xeon).", "HSE06 single point, 4 runs (156 atoms): 382 to 562 s each on 16 vCPUs (AMD EPYC)."]}